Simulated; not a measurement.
{"formula": "HfMn4Al8", "space_group": "I4/mmm", "property": "plasma frequency and Fermi velocity", "method": {"name": "r²SCAN", "program": "The DFT code and BoltzTraP2 26.3.1", "known_error": "In our tests on 28 metals, its plasma frequencies missed the measured ones by 13% in the median and were mostly too high, most of all in the magnets Fe and FeSn, at 1.7 and 2.6 times the measured."}, "notes": ["BoltzTraP2 interpolated the bands from 1765 irreducible k-points. The sums over the Fermi surface are at 300 K, without spin–orbit coupling. The plasma frequency is Drude's, unscreened. All electrons are taken to have one mean free path λ, which isn't calculated. Correlations that make electrons heavier are left out.", "These are the figures of the magnetic order that is given, and can change much with that order.", "The remaining notes are on the crystal's structure and ground state.", "r²SCAN can give a metal moments that are too large, or that the real one lacks, and can choose the wrong order."], "caution": "The crystal's structure or ground state is in some doubt; see the notes after the results.", "values": {"plasma_frequency_eV": 3.42, "rms_fermi_velocity_1e5_m_per_s": 3.8, "resistivity_times_mean_free_path_1e-16_ohm_m2": 18.8, "lowest_plasma_frequency_eV": 3.03, "highest_plasma_frequency_eV": 3.6, "resistivity_times_mean_free_path_along_best_axis_1e-16_ohm_m2": 17.5, "resistivity_times_mean_free_path_along_worst_axis_1e-16_ohm_m2": 22.4, "spin_polarisation_of_current_percent": 39}, "structure": {"cell": {"a": 8.643, "c": 5.149}, "sites": [["Hf", "2a", 0, 0, 0], ["Mn", "8f", 0.25, 0.25, 0.25], ["Al", "8i", 0.3375, 0, 0], ["Al", "8j", 0.2802, 0.5, 0]], "relaxed_in": "r²SCAN", "starting_structure": "a calculated one, made by putting other elements into a structure from the Materials Project or the Crystallography Open Database and relaxing it with the learned potential PET-OMat"}, "ground_state": {"method": "r²SCAN", "program": "dft", "energy_above_hull_meV_per_atom": 34, "magnetic_order": "ferromagnetic", "kind_of_order_is_decided_in_this_method": false}, "notes_on_the_results": {"notes": ["The plasma frequency is 3.60 eV in the ab plane and 3.03 along c, with a root mean square of 3.42.", "The resistivity times λ is 17.5 × 10⁻¹⁶ Ω m² in the ab plane and 22.4 along c, with a harmonic mean of 18.8.", "The mean plasma frequency is 2.85 eV for the majority spin and 1.89 eV for the minority spin, which add in squares. In these sums the two spins have 0.13 and 0.33 states per eV and atom, with root-mean-square velocities of 6.01 and 2.47 × 10⁵ m/s. With one relaxation time, the current's spin polarisation is 39%, in favour of the majority spin.", "The remaining notes are on the crystal's structure and ground state.", "The magnetic order is undecided, since the lowest states are too close to rank with confidence."]}, "run_times": {"this_property": ["r²SCAN single point with band energies, 12 runs (13 atoms, 500 k-points, spin-polarised): from 20 s (bands at 51 k-points) to 44 s (bands at 589 k-points) on 16 vCPUs (AMD EPYC), summing to 6.6 min.", "BoltzTraP2, band interpolation and Boltzmann transport, 5 runs (13 atoms): from 7 s (14 bands, 51 irreducible k-points) to 45 s (15 bands, 1,765 irreducible k-points) on 4 vCPUs (AMD EPYC), summing to 88 s.", "Together these used 1.8 vCPU-hours."]}}